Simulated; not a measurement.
{"formula": "Sr3SnO", "space_group": "Pm-3m", "property": "lattice thermal conductivity", "of": {"temperature_K": 300}, "method": {"name": "the phonons' Boltzmann equation with three-phonon, four-phonon and isotope scattering but none by electrons, and wave-like tunnelling between branches, on forces from r²SCAN+rVV10", "program": "The DFT code, phono3py 4.13 and FourPhonon 1.3, with our own scripts for the force constants", "known_error": "In our test of r²SCAN near 300 K on 44 crystals that are bonded in three dimensions, it lay typically 13% above single crystals' measured values and 50% above polycrystals', and one in ten was off by a factor of 2. None of those was a metal or a magnet, or held hydrogen."}, "notes": ["The crystal is taken as perfectly ordered, and any mixing of its elements on one kind of site, as in a solid solution, would usually lower the conductivity, and greatly if their masses differ widely.", "The conductivity is a mean over directions, for the perfect lattice as it is at 0 K, whether or not that survives to this temperature.", "The force constants were fitted to the forces in 74 randomly displaced supercells, without the long-range forces of Born charges, which need a gap.", "The strongest bonds set the cubic forces' share, which says little of a loosely held atom.", "The carriers' medians are weighted by the heat that each mode carries, and that of the free path needn't be the product of the other two. These medians follow whichever modes still carry the heat, so more scattering can raise them.", "Branches are counted from the lowest at each wavevector.", "The phonons' mesh has 2,197 wavevectors, and a listed mode's share of the heat is that of all its equivalent wavevectors together. The modes nearest Γ also stand for the longer waves that the mesh misses, so their shares, and those of the lowest frequencies, depend on the mesh.", "Tunnelling between branches is in the conductivity, and is left out of the shares of the heat and of the medians. Tunnelling isn't calculated again for any figure in grains, with one isotope or without four-phonon scattering.", "The grains' walls are taken to scatter every phonon.", "The heat capacity and the diffusivity too are the vibrations' alone.", "The supercells' electrons are smeared by 0.2 eV, which weakens any anomaly that comes from the Fermi surface.", "Wavevectors q are in the reciprocal axes of the conventional cell.", "The values leave out spin–orbit coupling."], "caution": "Some of these results are doubtful; see the notes after them.", "values": {"conductivity_W_per_m_K": 3.8, "isotopically_pure_conductivity_W_per_m_K": 3.8, "conductivity_in_100_nm_grains_W_per_m_K": 3.0, "lattice_thermal_diffusivity_mm2_per_s": 2.6, "isochoric_heat_capacity_MJ_per_m3_K": 1.46, "heat_carriers": {"median_free_path_nm": 11, "median_speed_km_per_s": 2.1, "median_lifetime_ps": 6.3, "percent_of_heat_capacity_that_carries_half_the_heat": 4.4}, "frequency_below_which_heat_is_carried_cm-1": {"50%": 63, "90%": 144}, "percent_of_heat_by_frequency_cm-1": {"0 to 50": 35, "50 to 100": 41, "100 to 150": 15, "150 to 200": 2, "200 to 250": 0, "250 to 300": 4, "over 300": 3}, "percent_of_heat_by_branch": {"1": 16, "2": 24, "3": 28, "4": 3, "5": 1, "6": 2, "7 to 15": 25}, "modes_that_carry_the_most_heat": [{"branch": 3, "at": "q = (1/13, 1/13, 0)", "equivalent_wavevectors": 12, "frequency_cm-1": 32, "speed_km_per_s": 4.3, "lifetime_ps": 28, "percent_of_heat": 3.8}, {"branch": 3, "at": "q = (1/13, 0, 0)", "equivalent_wavevectors": 6, "frequency_cm-1": 22, "speed_km_per_s": 4.3, "lifetime_ps": 45, "percent_of_heat": 3.6}, {"branch": 1, "at": "q = (1/13, 0, 0)", "equivalent_wavevectors": 6, "frequency_cm-1": 15, "speed_km_per_s": 2.9, "lifetime_ps": 71, "percent_of_heat": 2.5}, {"branch": 2, "at": "q = (1/13, 0, 0)", "equivalent_wavevectors": 6, "frequency_cm-1": 15, "speed_km_per_s": 2.9, "lifetime_ps": 71, "percent_of_heat": 2.5}, {"branch": 2, "at": "q = (1/13, 1/13, 0)", "equivalent_wavevectors": 12, "frequency_cm-1": 21, "speed_km_per_s": 2.8, "lifetime_ps": 41, "percent_of_heat": 2.5}, {"branch": 3, "at": "q = (2/13, 1/13, 1/13)", "equivalent_wavevectors": 24, "frequency_cm-1": 53, "speed_km_per_s": 3.9, "lifetime_ps": 12, "percent_of_heat": 2.0}, {"branch": 3, "at": "q = (2/13, 1/13, 0)", "equivalent_wavevectors": 24, "frequency_cm-1": 49, "speed_km_per_s": 3.9, "lifetime_ps": 11, "percent_of_heat": 1.9}, {"branch": 1, "at": "q = (1/13, 1/13, 0)", "equivalent_wavevectors": 12, "frequency_cm-1": 19, "speed_km_per_s": 2.6, "lifetime_ps": 37, "percent_of_heat": 1.9}], "heat_capacity_weighted_anharmonic_linewidth_percent_of_frequency": 2.4, "cubic_forces_at_classical_thermal_displacements_percent_of_harmonic": 14, "four_phonon_percent_of_heat_carrying_phonons_scattering": 13, "tunnelling_percent_of_conductivity": 4}, "structure": {"cell": {"a": 5.122}, "sites": [["Sr", "3c", 0, 0.5, 0.5], ["Sn", "1a", 0, 0, 0], ["O", "1b", 0.5, 0.5, 0.5]], "relaxed_in": "r²SCAN+rVV10", "starting_structure": "a calculated one from the Materials Project"}, "ground_state": {"method": "r²SCAN+rVV10", "program": "dft", "energy_above_hull_meV_per_atom": 0, "magnetic_order": "none"}, "notes_on_the_results": {"notes": ["In r²SCAN+rVV10 the crystal has no gap, or one of under 0.1 eV. Heat that electrons carry, which is most of a good metal's, is left out, and so is their scattering of phonons. In our test, InAs, InSb and black phosphorus, whose calculated gaps are under 0.1 eV, came within 13% of their measured conductivities. Cu, TiC and θ-TaN came within 15% of the lattice's part in published calculations that have that scattering, but W was 4 times as high. Al was about 2 to 3.5 times as high as published even without it.", "The conductivity would be 17% higher without four-phonon scattering, and 3% lower in the relaxation-time approximation.", "Our own correction for the longest sound waves, which phono3py's mesh samples poorly, gives 7% of the conductivity.", "A separate calculation of its harmonic spectrum, by frozen waves, found no imaginary mode at its own wavevectors.", "The remaining notes are on the crystal's structure and ground state.", "The ground state's bands, in r²SCAN+rVV10, touch or overlap only slightly, and that functional can close a real gap."]}, "run_times": {"this_property": ["Drawing of randomly displaced supercells: 1 s on 4 vCPUs (Intel Xeon).", "r²SCAN+rVV10 single point, 78 runs: from 14 s (20 atoms, 3×3×3 k-mesh) to 1.8 min (30 atoms, 36 k-points) on 16 vCPUs, summing to 36 min.", "phono3py and FourPhonon, phonon Boltzmann transport with three-phonon scattering and randomly sampled four-phonon processes, after a fit of force constants to given forces (5 atoms, 2,197 three-phonon q-points): 61 s on 16 vCPUs (Intel Xeon).", "Together these used 9.8 vCPU-hours."]}}